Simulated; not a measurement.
{"material": "amorphous Mg₇₀Zn₂₇Au₃", "nominal_atomic_percent": {"Au": 3.0, "Mg": 70.0, "Zn": 27.0}, "how_its_cells_were_made": "The learned potential PET-MAD-S 1.6 cooled 6 melts of about 100 atoms (starting temperature 1100 to 1300 K) at 12 to 15 K/ps, with its pressure corrected to DFT's, to 45% of their starting temperature, and then to 300 K in a few ps. VASP, in r²SCAN at one k-point, without spin, then relaxed each glass's atoms and volume at 0 K. So fast a quench leaves more disorder than a real glass has, and the composition may really crystallise or unmix.", "cell": "Number 1 of 6. One cell's values scatter about the glass's.", "atoms_in_the_cell": {"Au": 2, "Mg": 69, "Zn": 27}, "structure": {"method": "A learned potential's quench, relaxed in r²SCAN by VASP.", "cubic_cell_side_angstrom": 12.495, "positions_angstrom": {"Au": [[9.39, 4.27, 1.19], [7.67, 12.25, 2.98]], "Mg": [[7.97, 6.67, 1.63], [1.06, 11.15, 2.1], [3.89, 2.45, 5.05], [7.77, 2.96, 9.17], [1.58, 4.68, 5.92], [6.58, 12.29, 5.63], [1.33, 2.73, 3.26], [7.74, 9.64, 2.84], [10.03, 3.24, 11.27], [6.78, 0.35, 10.52], [3.58, 0.78, 10.8], [4.54, 8.18, 9.69], [7.15, 9.2, 5.94], [9.96, 0.28, 10.33], [0.22, 8.0, 0.83], [4.72, 11.24, 3.43], [8.44, 10.93, 8.28], [10.25, 11.85, 2.17], [10.3, 6.34, 11.97], [7.61, 6.1, 6.35], [8.26, 1.62, 0.85], [12.16, 12.46, 4.54], [10.88, 5.78, 5.92], [3.19, 8.38, 2.8], [2.22, 3.08, 12.38], [3.09, 8.04, 12.31], [6.03, 1.8, 3.16], [5.84, 12.09, 0.82], [3.14, 0.82, 1.6], [2.07, 5.65, 1.48], [11.51, 9.37, 3.44], [9.09, 5.81, 9.13], [0.43, 7.78, 7.02], [5.76, 9.02, 0.71], [12.18, 4.76, 8.43], [9.23, 7.67, 4.34], [8.8, 4.45, 3.96], [12.07, 4.22, 0.81], [1.47, 8.58, 9.83], [2.3, 3.31, 9.34], [4.09, 5.35, 11.12], [0.7, 6.93, 3.93], [11.41, 10.54, 12.13], [5.44, 10.51, 8.16], [0.59, 0.44, 9.58], [11.0, 0.11, 7.27], [1.57, 1.57, 6.76], [3.57, 11.83, 6.32], [1.75, 11.02, 11.66], [11.58, 10.18, 9.02], [0.96, 5.76, 11.05], [5.26, 2.55, 0.11], [6.63, 3.12, 6.19], [5.2, 1.12, 8.01], [5.93, 5.44, 8.73], [6.89, 7.21, 11.2], [5.83, 7.29, 4.11], [5.04, 6.01, 1.4], [9.34, 8.79, 10.49], [8.95, 1.43, 4.74], [9.82, 8.29, 7.33], [7.35, 4.45, 11.68], [11.51, 2.86, 5.76], [1.69, 9.92, 4.95], [10.77, 2.3, 2.63], [12.4, 1.0, 0.18], [9.34, 10.98, 5.07], [2.86, 6.17, 8.24], [8.39, 10.88, 0.05]], "Zn": [[11.61, 10.11, 6.15], [3.54, 10.53, 1.07], [6.77, 9.92, 10.53], [4.74, 5.39, 6.03], [10.77, 6.44, 2.37], [7.29, 8.14, 8.56], [3.95, 3.51, 2.35], [5.2, 7.65, 7.05], [4.44, 10.57, 11.12], [11.47, 7.31, 9.52], [5.09, 3.02, 9.91], [11.9, 4.58, 3.65], [10.63, 2.47, 8.64], [0.03, 2.93, 10.61], [2.88, 7.35, 5.56], [2.95, 9.12, 7.48], [8.43, 1.09, 7.41], [4.46, 9.42, 5.34], [2.86, 11.18, 9.09], [5.85, 4.53, 3.95], [2.31, 0.3, 4.18], [9.94, 8.69, 1.18], [9.15, 3.81, 6.89], [1.02, 11.27, 7.33], [6.88, 4.01, 1.82], [4.11, 3.55, 7.54], [3.38, 5.57, 3.81]]}}, "density": {"method": "The volume that VASP's r²SCAN gave after the learned potential's quench.", "known_error": "Against 31 measured amorphous metals it was 3% high on average, and its root-mean-square error in a change was 9%.", "g_per_cm3": 3.27}, "resistivity": {"method": "Calculated by the Kubo–Greenwood formula, in r²SCAN without spin, by our plane-wave PAW DFT code, at 500 eV on a shifted 3×3×3 mesh. The formula's delta function is broadened to a half-width of 0.1 eV at 1/e of its height. The conductivity is averaged over the axes. The structure is VASP's relaxed one, with no thermal motion, so the temperature enters only by the Fermi function. Spin–orbit coupling, localisation beyond the cell, and a real sample's impurities, voids and surfaces are left out.", "known_error": "It narrowly missed our bar on 93 measured amorphous metals with under 40% of Mn, Fe and Co. It was about 10% low on average, and the root-mean-square error of the logarithm was 26% (32% among films), against 53% for one constant. By a split made afterwards, the 71 that are based on transition metals give 21% against 28%, with 83% of clearly different pairs in the right order, where our bar is 85%. All ten that measure over 300 µΩ cm came out at 0.4 to 0.7 of that. Only one of the 93 held nitrogen, and none was a boride or phosphide of an early transition metal.", "cautions": ["Some of these results are doubtful; see the notes after them."], "at_300_k_microohm_cm": 44.3, "at_other_broadenings_microohm_cm": {"0.05 eV": 54.6, "0.2 eV": 47.2, "0.4 eV": 56.1}, "notes_on_the_results": {"cautions": ["In this cell, the program found no broadening at which the conductivity is level at 300 K.", "Halving or doubling the broadening changes it by over a fifth, so it isn't converged.", "Among the 16 checked alloys that were calculated at under 100 µΩ cm, one constant did nearly as well as this method (27% against 24%), and so good a conductor can need a larger cell."]}}, "density_of_states": {"method": "Our sums over the same levels, in r²SCAN without spin, by our plane-wave PAW DFT code, each broadened by exp(−x²/s²) with s = 0.15 eV, and counting both spins.", "known_error": "It wasn't checked against measurements. A measured Sommerfeld coefficient is larger than the bare one, by the electrons' coupling to vibrations and spins.", "at_the_fermi_level_per_ev_and_atom": 0.35}, "run_times": ["r²SCAN ground state and Kubo–Greenwood sums in our DFT code (98 atoms): 182 s on 16 vCPUs (AMD EPYC)."]}